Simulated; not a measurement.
{"subject": "Segregation of F as an interstitial to the coincidence interface of Si-terminated CoSi2(111) with Si-terminated 3C-SiC(111)", "series": ["Guests as interstitials at the coincidence interface of Si-terminated CoSi2(111) with Si-terminated 3C-SiC(111), in which the guest changes", "F as an interstitial at the interfaces of CoSi2 (fluorite), in which the other material or the faces that meet changes"], "method": "Plane-wave PAW r²SCAN, at a cutoff of 570 eV, with no spin–orbit coupling, zero-point energy or entropy. The periodic cell has 212 sites and one guest for every 1.10 nm² of the interface, 11.3 Å from its images. Its size is fixed, and its second interface, whose atoms are held, is 12.5 Å away across the CoSi2. The learned potential PET-MAD proposed forms at the interface from 66 starts. r²SCAN relaxed 7 of those forms, mostly the likeliest to be lowest. The perfect crystal, in a cell of 96 sites, was searched likewise. The potential also started the guest on the host's sites, with that atom pushed into a hole or onto the face, and in further holes. Forms that DFT found lower from those are included. Throughout, the perfect crystal included, the guest is an added atom. It may prefer another sort of site, which isn't compared here. A guest beside a vacancy wasn't tried, and a large one may lie lower there. Nor was it tried on the sites of the SiC or inside that, where it may lie lower. Relaxations ran to 0.015 eV/Å, looser than the program's default, on 4 k-points with a Gaussian smearing of 0.25 eV. Each energy is a single point on 25 k-points, at a smearing of 0.15 eV, with a search for lower electronic states, extrapolated to no smearing. In those the program solves a few k-points and interpolates to the rest, which isn't its default, and the search's trials take a coarser mesh. The other cells' meshes are about as dense. The other methods are such single points on r²SCAN's lowest structures, scaled to their own volume of CoSi2: PBEsol (510 eV, lengths × 0.9993) and RPBE (510 eV, lengths × 1.0144). Neighbours are an element's atoms up to 1.25 times as far as its nearest. A Bader charge is left out where the program warned that the basins are ill-defined. A segregation energy is a form's energy less that of the guest's lowest form in the perfect crystal, so a negative one means that the interface binds it. The perfect crystal's lowest form was also relaxed in r²SCAN in a cell of 324 sites. That changes its lowest energy by -0.10 eV in r²SCAN, and the segregation energies count from there. PBEsol and RPBE take r²SCAN's change. Whether the guest would dissolve or precipitate isn't tested.", "known_errors": "In our tests on 6 cases at interfaces, twice the area moved the lowest segregation energy by 0.04 eV on average (8% of the mean size, and at most 0.11 eV), and the change in the work of separation by 0.07 eV on average (8% of the mean size, and at most 0.18 eV). Harder searches on other potentials found a form over 0.05 eV lower, in the bulk or at the interface, in none of 20 random cases, and on the faces in 4 of 20. None of those tests had a compound wire or SiO2. An added guest in a conducting compound has many forms. ", "lab_check": "Too few measurements could be compared to pass or fail our segregation energies at interfaces. Against the only one, a loosely measured enthalpy at Al's interface with Al₂O₃, r²SCAN bound the guest too weakly, by 57% of the measured size.", "clean_interface": {"method": "r²SCAN", "surface_cells_of_wire_and_partner": [9, 13], "angle_between_their_shortest_lattice_vectors_deg": 13.9, "wire_strain_percent": 0, "partner_principal_strains_percent": [1.5, 1.5], "wire_thickness_A": 12.5, "partner_thickness_A": 10.2, "wire_atoms_in_a_full_layer": 27, "wire_atoms_added_at_the_interface": 0, "wires_outer_layers": [{"atoms": 27, "spacing_from_the_partners_first_layer_A": 2.81}], "pairs_across_the_interface": {"Co-C": {"shortest_A": 3.48}, "Co-Si": {"shortest_A": 2.53, "within_2.84_A": {"pairs_per_nm2": 5.4, "mean_A": 2.58}}, "Si-C": {"shortest_A": 2.94}, "Si-Si": {"shortest_A": 2.36, "within_2.66_A": {"pairs_per_nm2": 8.2, "mean_A": 2.46}}}, "a_layer_of_the_wire": "It has 3 planes, over which its values are means. The outermost plane is 2.18 Å from the partner's first layer.", "work_of_separation_J_m2": 2.98, "work_of_parting_one_layer_within_the_wire_J_m2": 3.09, "found_by": "learned potentials' searches over translations and the number of the wire's formula units, with the lowest forms relaxed in r²SCAN. The orientation and termination were chosen, and the interface was kept sharp."}, "in_the_perfect_crystal": [{"form": "near a site of Co, whose atom it has pushed into a hole", "r²SCAN": {"site_without_the_guest": {"neighbours": "8 Si at a mean 2.30 Å", "Voronoi_volume_A3": 10.6}, "guest_to_the_pushed_atom_A": 3.18, "guest_off_that_site_A": 0.95, "guest_to_neighbours_A": {"Si": [1.85, 1.86]}, "guest_Voronoi_volume_A3": 13.8, "largest_move_of_the_host_but_for_the_pushed_atom_A": 0.26, "guest_Bader_charge_e": -0.99}}, {"form": "interstitial", "r²SCAN": {"nearest_site_of_the_clean_cell_A": 1.36, "guest_to_neighbours_A": {"Si": [1.79, 1.79], "Co": [1.9]}, "guest_Voronoi_volume_A3": 11.8, "largest_move_of_the_host_A": 0.53, "guest_Bader_charge_e": -0.97, "above_the_lowest_eV": 1.11}}], "at_the_interface": [{"form": "near a site of Si, whose atom it has pushed into a hole, 0.2 Å from the plane", "such_places_per_nm2": 2.72, "r²SCAN": {"site_without_the_guest": {"neighbours": "3 Co at a mean 2.25 Å, 4 Si at a mean 2.55 Å and 2 C at a mean 3.29 Å", "Voronoi_volume_A3": 13.8}, "guest_to_the_pushed_atom_A": 2.79, "guest_off_that_site_A": 1.11, "guest_to_neighbours_A": {"Si": [1.62], "Co": [2.1]}, "guest_Voronoi_volume_A3": 14.7, "largest_move_of_the_host_but_for_the_pushed_atom_A": 1.38, "segregation_energy_eV": -1.97}}, {"form": "interstitial, on the plane", "such_places_per_nm2": 0.91, "r²SCAN": {"nearest_site_of_the_clean_cell_A": 1.34, "guest_to_neighbours_A": {"Si": [1.57]}, "guest_Voronoi_volume_A3": 12.2, "largest_move_of_the_host_A": 0.24, "guest_Bader_charge_e": -0.95, "segregation_energy_eV": -1.86}}, {"form": "interstitial, 0.1 Å from the plane", "such_places_per_nm2": 2.72, "r²SCAN": {"nearest_site_of_the_clean_cell_A": 1.28, "guest_to_neighbours_A": {"Si": [1.66, 1.77]}, "guest_Voronoi_volume_A3": 13.7, "largest_move_of_the_host_A": 0.52, "guest_Bader_charge_e": -0.98, "segregation_energy_eV": -1.19}}, {"form": "interstitial, on the plane", "such_places_per_nm2": 2.72, "r²SCAN": {"nearest_site_of_the_clean_cell_A": 1.29, "guest_to_neighbours_A": {"Si": [1.65, 1.86]}, "guest_Voronoi_volume_A3": 13.0, "largest_move_of_the_host_A": 0.59, "guest_Bader_charge_e": -0.97, "segregation_energy_eV": -1.18}}, {"form": "interstitial, on the plane", "such_places_per_nm2": 2.72, "r²SCAN": {"nearest_site_of_the_clean_cell_A": 1.12, "guest_to_neighbours_A": {"Si": [1.63, 1.98]}, "guest_Voronoi_volume_A3": 12.5, "largest_move_of_the_host_A": 0.67, "guest_Bader_charge_e": -0.96, "segregation_energy_eV": -1.01}}, {"form": "interstitial, 0.2 Å from the plane", "such_places_per_nm2": 2.72, "r²SCAN": {"nearest_site_of_the_clean_cell_A": 1.14, "guest_to_neighbours_A": {"Si": [1.66, 1.86], "Co": [2.08]}, "guest_Voronoi_volume_A3": 12.8, "largest_move_of_the_host_A": 0.6, "guest_Bader_charge_e": -0.96, "segregation_energy_eV": -0.75}}], "lowest_form": {"segregation_energy_eV": {"r²SCAN": -1.97, "PBEsol": -1.51, "RPBE": -1.97}, "agreement": "The methods agree on the sign. In r²SCAN, PBEsol and RPBE the interface binds the guest. They span 0.46 eV, or 23% of the largest."}, "cohesion": {"method": "The cell is parted between its two materials by 13 Å of vacuum, with a dipole correction, and relaxed. The change in the work of separation is the guest's energy on the faces less that in its lowest form at the interface (Rice and Wang's measure), so a positive one strengthens it and a negative one embrittles it. This is ideal brittle parting, with no plasticity, and it matters only as far as the guest gathers there. r²SCAN relaxed 2 of the potential's forms on the faces. The two materials stay joined at the cell's second interface.", "lab_check": "This sort missed its lab check, of the sign of a guest's effect on adhesion. With the guest in the lowest form that counted on either face, r²SCAN (in some cases r²SCAN+rVV10) had the right sign in 12 of 13 cases where it lowers a measured adhesion, and in 6 of 11 where it raises one (3 of 11 before we found values on oxides' faces unsound, and stopped counting them). With the guest kept on the wire's face those were 9 of 13 and 9 of 11. Most of the measurements are loose, and a bare face can be far more reactive than a real one.", "doubts": ["Some of these results are doubtful; see the notes after them."], "with_the_guest_on_the_face_of_the_wire": {"form": "added, 1.6 Å beyond the outermost plane of the face of CoSi2", "r²SCAN": {"guest_to_neighbours_A": {"Si": [1.61]}, "largest_move_of_the_host_A": 0.11, "guest_Bader_charge_e": -0.88, "change_in_work_function_eV": 0.16, "segregation_energy_eV": -3.15}, "change_in_work_of_separation_eV_per_guest": {"r²SCAN": -1.19, "PBEsol": -1.56, "RPBE": -1.24}, "at_this_coverage": {"r²SCAN": {"J_m2": -0.17, "percent_of_the_clean_work": -5.8}}, "agreement": "The methods agree on the sign. In r²SCAN, PBEsol and RPBE it lowers the work of this parting, which isn't the easiest. They span 0.37 eV, or 24% of the largest."}, "with_the_guest_on_the_face_of_the_other_material": {"form": "added, 1.6 Å beyond the outermost plane of the face of SiC", "r²SCAN": {"guest_to_neighbours_A": {"Si": [1.6]}, "largest_move_of_the_host_A": 0.04, "guest_Bader_charge_e": -0.89, "change_in_work_function_eV": 0.13, "segregation_energy_eV": -4.96}, "change_in_work_of_separation_eV_per_guest": {"r²SCAN": -2.99, "PBEsol": -3.32, "RPBE": -2.92}, "at_this_coverage": {"r²SCAN": {"J_m2": -0.44, "percent_of_the_clean_work": -14.6}}, "agreement": "The methods agree on the sign. In r²SCAN, PBEsol and RPBE it lowers the work of separation of the interface. They span 0.40 eV, or 12% of the largest."}, "notes_on_the_results": {"doubts": ["In r²SCAN, PBEsol and RPBE, on the faces, the cell without the guest is magnetic, and the guest can change its moments."]}}, "structure": {"about": "The lowest form at the interface, relaxed in r²SCAN, in Å, from the guest outwards. The interface is normal to z.", "cell": [[11.276, 0.0, 0.0], [-5.638, 9.765, 0.0], [0.0, 0.0, 22.622]], "atoms": "F 0.00 0.00 0.00; Si 0.18 -0.20 1.60; Co 0.64 0.89 -1.79; C -1.55 0.29 2.08; C 1.51 1.01 2.05; Si 0.87 -1.30 -2.31; Si -1.44 -0.33 -2.37; C 0.68 -1.96 1.98; Si 2.71 0.05 -0.95; Co -1.08 -2.39 -1.39; Si -2.91 -1.06 -0.71; Si -2.05 2.02 1.38; Si 1.06 2.76 1.41; Si 0.84 3.11 -0.92; Si -2.80 -1.00 1.55; Co -2.88 1.15 -1.49; Si -1.04 2.32 -2.33; Si -0.63 -3.19 1.35; Si 3.22 0.47 1.38; Si 0.79 -3.37 -0.81; Co 2.63 -2.22 -1.23; Si 2.43 -2.48 1.21; C -0.69 3.23 1.99; Si 2.58 2.11 -2.33; C -2.34 -2.75 2.07; Si 0.89 1.11 -3.95; Si -1.55 0.28 3.95; Si -2.73 3.20 -0.77; Si 1.52 1.01 3.93; C 3.74 -1.28 1.94; Si 0.67 -2.01 3.88; Si -0.93 -2.26 -3.79; Si -3.08 -3.44 -0.82; Co -0.99 4.46 -1.31; C -0.23 1.52 4.53; Co 0.96 -1.12 -4.56; C -1.07 -1.49 4.50; Si -2.88 1.22 -3.80; C -3.77 2.49 1.98; Co 4.52 1.14 -1.69; C 1.96 -0.76 4.50; Si -4.92 0.26 -0.83; C -4.55 -0.56 2.08; C 2.40 3.99 2.00; Si -0.99 -4.45 -2.26; Si -0.67 3.25 3.88; Si 2.82 -2.16 -3.72; Si 4.56 -1.07 -2.24; C 4.53 1.71 1.99; Co -0.98 2.28 -4.61; Co -2.68 -0.96 -4.42; Co 2.68 4.28 -1.67; Si -5.02 1.16 1.42; Si -2.36 -2.77 3.93; C 2.80 -4.27 1.87; Si -0.89 0.06 -5.39; Si 3.70 -1.28 3.85; Si 2.76 -4.34 -2.22; Si 4.56 -3.18 -0.83; C -3.29 0.75 4.51; Si -4.77 2.20 -2.28; C 2.82 2.25 4.51; Co 2.76 2.20 -4.59; Si -0.97 4.42 -3.73; Si -3.73 2.50 3.87; C 1.09 -3.76 4.46; Si 5.51 -1.83 1.30; Si 2.81 0.01 -5.34; Si -4.57 -0.54 3.93; Si 2.39 4.00 3.90; Si -4.20 4.25 1.22; Si 4.66 1.13 -3.89; Si 4.54 1.72 3.89; C -2.41 3.75 4.47; Si 0.91 -3.26 -5.33; Si 2.81 -4.27 3.79; Si 0.91 3.35 -5.34; Co -0.96 -4.36 -4.55; C 0.65 4.49 4.50; Co -4.64 4.26 -1.26; Si 2.77 4.36 -3.88; C -4.12 -2.30 4.50; Si -0.24 1.52 6.41; Co 4.70 -1.05 -4.53; Si -1.07 -1.49 6.38; C -1.94 -4.52 4.52; C 4.97 -0.03 4.51; Si 1.94 -0.76 6.40; Si 4.55 -4.82 1.24; Co 6.35 -2.03 -1.22; C 4.11 -3.04 4.45; Si -2.86 -3.15 -5.28; Co 2.79 -4.30 -4.50; Si -2.87 3.31 -5.33; Co -4.75 2.24 -4.54; Si 0.97 -1.02 -6.82; C 0.20 -0.22 7.02; Si -4.65 0.03 -5.28; C 5.88 -3.57 1.96; Si -3.29 0.74 6.38; Si -0.94 2.15 -6.87; Si 2.82 2.24 6.39; Si -2.81 -1.02 -6.78; Si -4.72 4.36 -3.70; Si 1.09 -3.76 6.36; Si -6.70 3.26 -0.92; C -2.83 -1.02 6.91; C -2.00 2.00 6.99; C 1.09 2.76 7.00; C -5.44 2.99 4.50; C -0.63 -3.23 6.99; C 3.23 0.48 7.00; Si 2.79 2.22 -6.86; Co -0.89 -0.05 -7.69; Si 4.68 -3.20 -5.29; Si -2.41 3.75 6.36; C 2.39 -2.52 7.00; Si 6.62 -2.05 -3.62; C -5.88 4.78 1.97; Si 0.66 4.50 6.40; Si 5.85 -3.54 3.86; Si -4.12 -2.30 6.37; Si 6.45 -4.22 -2.23; Si -1.92 -4.52 6.40; Si -7.15 3.48 1.39; Si 4.97 -0.05 6.40; Si -1.05 -4.27 -6.83; Si 4.12 -3.04 6.36; Co 2.85 0.09 -7.66; Co 0.91 -3.17 -7.62; Si 4.76 -0.98 -6.82; Co 0.94 3.28 -7.66; Si -5.86 4.75 3.87; Si 2.80 -4.29 -6.76; Si 0.93 1.12 -8.47; Si -4.78 2.23 -6.79; C -5.03 1.20 7.02; Si 7.65 -4.01 1.42; Co -2.95 -3.17 -7.64; Co -2.89 3.28 -7.63; Si -1.05 -2.23 -8.45; Si 2.86 -2.11 -8.08; Si -5.43 2.98 6.40; Co -4.62 0.15 -7.65; Si 0.17 -0.17 8.93; Si -2.68 1.11 -8.45; Co 6.55 -4.24 -4.49; C 5.43 -1.81 6.98; Si -6.63 3.27 -5.36; C -4.13 4.25 7.00; Si -0.97 4.35 -8.08; Si -2.82 -1.02 8.76; Si -2.06 1.96 8.88; Si 1.07 2.76 8.88; Si -0.63 -3.17 8.88; Si 3.23 0.47 8.88; Co 4.74 -3.21 -7.61; Si 2.42 -2.50 8.89; C 4.54 -4.78 6.99; C -1.65 0.25 9.50; C 0.70 -1.90 9.46; C 1.52 1.06 9.56; Si 4.73 1.14 -8.46; Si 2.79 4.44 -8.47; Si -0.82 -0.24 -9.92; C -0.70 3.18 9.43; C -2.31 -2.67 9.50; C 3.75 -1.28 9.43; Si 2.80 0.17 -9.91; Si -5.06 1.15 8.93; Si 6.58 -4.31 -6.77; Si -4.78 4.42 -8.09; Si 0.73 -3.36 -9.88; Si 1.03 3.29 -9.91; C -3.82 2.48 9.46; C -4.51 -0.63 9.50; C -7.15 3.48 7.00; Si 5.49 -1.84 8.88; C 2.44 3.94 9.56; Co -6.66 3.31 -7.66; C 4.48 1.71 9.56; Si -4.16 4.26 8.89; Si -2.57 3.23 -9.88; Co 2.57 -2.14 -10.22; C 2.81 -4.27 9.54; Si 6.52 -1.97 -8.44; Si -3.15 -3.14 -9.92; Si -4.50 0.33 -9.92; Co 0.90 1.06 -10.89; Si 4.55 -4.81 8.89; C 7.63 -4.03 7.02; Co -2.27 1.11 -10.84; Co -1.26 -2.57 -10.84; Co -0.85 4.63 -10.22; Si 4.64 -2.92 -9.88; Si 0.79 -1.42 11.28; Si -0.75 2.73 11.23; Si -2.82 -1.02 11.21; Si 2.81 2.24 11.11; C 5.93 -3.63 9.46; Si -7.14 3.48 8.88; Co 4.79 1.17 -10.89; Co -4.55 4.21 -10.22; Si 4.17 -1.09 11.23; Co 2.75 4.49 -10.89; C -5.89 4.81 9.43; Si -0.62 -4.69 11.23; Si 2.81 -4.27 -11.16; Si -4.28 2.31 11.28; Si -6.66 3.26 -9.91; Si 7.69 -4.04 8.93; Co 6.33 -1.60 -10.84; Si 6.30 -3.94 11.28"}, "run_times": ["relaxations with the learned potential PET-MAD, which propose the guest's sites, 4 runs (96 to 212 atoms): 121 to 888 s each on 16 vCPUs (AMD EPYC, Intel Xeon).", "r²SCAN relaxation, 24 runs (96 to 213 atoms): 46 to 2,009 s each on 8 vCPUs (AMD EPYC, Intel Xeon).", "r²SCAN single point, with a search for lower electronic states, in the DFT code, 5 runs (96 to 97 atoms): 453 to 633 s each on 8 vCPUs (AMD EPYC, Intel Xeon).", "PBEsol stresses of the perfect crystal, for its lattice, in the DFT code (3 atoms): 6 s on 16 vCPUs (AMD EPYC).", "PBEsol single point, with a search for lower electronic states, in the DFT code, 2 runs (96 to 97 atoms): 263 to 292 s each on 8 vCPUs (AMD EPYC).", "RPBE stresses of the perfect crystal, for its lattice, in the DFT code (3 atoms): 6 s on 16 vCPUs (AMD EPYC).", "RPBE single point, with a search for lower electronic states, in the DFT code, 2 runs (96 to 97 atoms): 343 to 434 s each on 8 vCPUs (AMD EPYC).", "r²SCAN single point, with a search for lower electronic states, in the DFT code, 6 runs (212 to 213 atoms): 843 to 1,975 s each on 16 vCPUs (AMD EPYC, Intel Xeon).", "r²SCAN single point, with a search for lower electronic states, in the DFT code, 9 runs (212 to 325 atoms): 41 to 127 s each on one H100.", "PBEsol single point, with a search for lower electronic states, in the DFT code, 4 runs (212 to 213 atoms): 30 to 89 s each on one H100.", "PBEsol single point, with a search for lower electronic states, in the DFT code (212 atoms): 685 s on 16 vCPUs (Intel Xeon).", "RPBE single point, with a search for lower electronic states, in the DFT code, 4 runs (212 to 213 atoms): 30 to 70 s each on one H100.", "RPBE single point, with a search for lower electronic states, in the DFT code (212 atoms): 392 s on 16 vCPUs (AMD EPYC 9R45).", "r²SCAN relaxation, 2 runs (212 atoms): 561 to 632 s each on 16 vCPUs (AMD EPYC 9R45, Intel Xeon).", "r²SCAN relaxation, 6 runs (212 to 325 atoms): 18 to 28 s each on one H100."]}